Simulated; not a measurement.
{"formula": "BeO", "space_group": "P6_3mc", "property": "a first look at the mean thermal expansion and, from orthorhombic up, each axis's", "method": {"name": "quasi-harmonic phonons in a learned potential, starting from the crystal as relaxed in r²SCAN", "program": "the learned potential PET-OMat", "settings": {"potential": "PET-OMat"}, "run_in": "PET-OMat", "by_quantity": ["bulk modulus: PET-OMat, Reuss's bound at 300 K, on a structure that the potential relaxed and DFT didn't", "Grüneisen parameter: PET-OMat, quasi-harmonic to first order, on a structure that the potential relaxed and DFT didn't, at 300 K", "heat capacity: PET-OMat, quasi-harmonic to first order, at constant pressure, on a structure that the potential relaxed and DFT didn't, at 300 K", "linear thermal expansion: PET-OMat, quasi-harmonic to first order, on a structure that the potential relaxed and DFT didn't, at 300 K; a mean over directions", "mean linear thermal expansion: PET-OMat, quasi-harmonic to first order, on a structure that the potential relaxed and DFT didn't; a mean over directions"], "in_general": "The potential, not DFT, relaxes the crystal, whose phonons are calculated with it pulled and pushed. Grüneisen's relation gives the expansion, at the volume of 0 K. A potential's phonons can change erratically with strain. Which axis expands most is often wrong. The potential gives the forces and stresses. Our own scripts relax the crystal and take its compliance and force constants by finite differences, phonopy interpolates those, and the scripts sum over the modes.", "caveats": ["This first-order formula was chosen here over the full quasi-harmonic one because it matched measured expansions better, and this crystal may have been among those compared."]}, "caution": "Some of these results are doubtful; see the notes after them.", "structure": {"cell": {"a": 2.69, "c": 4.37}, "sites": [["Be", "2b", "1/3", "2/3", 0], ["O", "2b", "1/3", "2/3", 0.3777]], "relaxed_in": "r²SCAN", "starting_structure": "a measured one from the Crystallography Open Database"}, "values": {"mean_linear_thermal_expansion_at_300_K_by_a_learned_potential_in_10⁻⁶/K": 3.9, "mean_linear_thermal_expansion_from_300_to_1000_K_by_a_learned_potential_in_10⁻⁶/K": 6.7, "mean_Grüneisen_parameter_at_300_K_by_a_learned_potential": 0.72, "thermal_pressure_coefficient_at_300_K_by_a_learned_potential_in_MPa/K": 2.27, "Reuss_bulk_modulus_at_300_K_by_a_learned_potential_in_GPa": "195.2 (and 202.4 at 0 K without vibrations)", "heat_capacity_at_constant_pressure_at_300_K_by_a_learned_potential_in_J/(K·mol_of_atoms)": 13.6, "thermal_expansion_along_a_at_300_K_by_a_learned_potential_in_10⁻⁶/K": 3.9, "thermal_expansion_along_b_at_300_K_by_a_learned_potential_in_10⁻⁶/K": 3.9, "thermal_expansion_along_c_at_300_K_by_a_learned_potential_in_10⁻⁶/K": 3.9}, "notes_on_the_results": {"notes": ["Thermal expansion, quasi-harmonic to first order, in the learned potential PET-OMat, which learned PBE. The potential itself relaxed the crystal, to 7.06 Å³ per atom, and every value here is for that structure, which DFT didn't relax. The phonons are on a dense mesh, with the crystal pulled and pushed a little. The axes are those of its cell in P6_3mc, with a = 2.72 and c = 4.42 Å. The values along them are very unsure: the length of our pulls alone can part two equivalent directions by 10 × 10⁻⁶/K, as it did when hcp Zr was treated as orthorhombic. It leaves out electrons, spins, defects, melting and other changes of phase, and any anharmonicity beyond the modes' shift with strain.", "At 300 K the mean linear coefficient is 3.9 × 10⁻⁶/K: 3.9 across c and 3.9 along c. The mean coefficient is 0.1 at 100 K, 1.7 at 200 K, 5.3 at 400 K, 6.3 at 500 K, 7.3 at 700 K, 7.9 at 1000 K and 8.2 at 1300 K, and averages 6.7 from 300 to 1000 K. The modes and the stiffness are kept as at 0 K, so a real crystal's coefficient usually rises further when hot.", "At 300 K the coefficient is the mean Grüneisen parameter, 0.72, times the heat capacity, 3.16 J/(K cm³), over three times the bulk modulus, 195.7 GPa by Reuss's bound, all at the volume that zero-point motion gives at 0 K. The first two multiply to the thermal pressure coefficient, by which the pressure rises at fixed volume: 2.27 MPa/K.", "The lowest third of the modes, at 370 cm⁻¹ on average and with 66% of their kinetic energy on O, have a Grüneisen parameter of 0.09, and add 0.2 × 10⁻⁶/K to the mean coefficient. For the middle third (614 cm⁻¹, 57% on O) those are 1.27 and 2.1, and for the highest (779 cm⁻¹, 73% on Be) 1.28 and 1.5.", "If the cell were held, the thermal pressure would grow by 2.29 across c and 2.23 along c, in MPa/K. The compliances that turn that into strain, at the volume of 0 K, are S₁₁ + S₁₂ = 2.06, S₁₃ = −0.38 and S₃₃ = 2.51 per TPa.", "Zero-point motion changes the static crystal's volume by +1.24%, and warming to 300 K by a further +0.11%. That takes the bulk modulus from the static crystal's 202.4 GPa to 195.2. The heat capacity at 300 K is 13.6 J/(K·mol of atoms) at constant volume, and 13.6 at constant pressure."], "on_the_method": {"caveats": ["The phonons are on a dense mesh, with the crystal pulled and pushed a little. The axes are those of its cell in P6_3mc, with a = 2.72 and c = 4.42 Å. The values along them are very unsure: the length of our pulls alone can part two equivalent directions by 10 × 10⁻⁶/K, as it did when hcp Zr was treated as orthorhombic. It leaves out electrons, spins, defects, melting and other changes of phase, and any anharmonicity beyond the modes' shift with strain."]}}, "run_times": {"this_calculation": ["The learned potential PET-OMat, relaxation (4 atoms): 9 s on 4 vCPUs (AMD EPYC).", "The learned potential PET-OMat, relaxation, and quasi-harmonic phonons in supercells (4-atom unit cell): 63 s on 4 vCPUs (AMD EPYC).", "Together these used 4.8 vCPU-minutes."]}}